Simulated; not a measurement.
{"formula": "PbIBr", "space_group": "Pnma", "property": "point defect", "of": {"defect": "Bi on Pb's site"}, "method": {"name": "r²SCAN+rVV10 supercell at one k-point, searched from several starting structures in PBEsol, corrected for its size, and set against HSE06's band edges", "program": "VASP 6.6.1, with our DFT code for the band edges and the permittivity, and pydefect 0.10.1 for the correction", "known_error": "Twenty donors' levels were 0.15 eV from measured ones on average, but the seven deeper than 0.1 eV were 0.4 off and the worst 1.4; formation energies were 0.5 eV off for Schottky and Frenkel pairs, nearly all in halides, and a like calculation of neutral oxygen vacancies was 0.8 eV off."}, "notes": ["Charges from +1 to −3 were calculated, in a supercell of 48 atoms whose images lie 12.4 Å apart. There, at one mean-value k-point, away from Γ, VASP relaxed 22 defect structures with PBEsol, and then, with r²SCAN+rVV10, the best at each charge that the defect held. A relaxation stops, often at its first step in the second functional, once it is predicted to gain under 4 meV more in the first or 8 meV in the second, and that gain is counted. One that runs out of steps may have up to 50 meV left. The size correction (after Kumagai and Oba) uses a static permittivity of 22 to 60 by axis.", "Spin–orbit coupling is left out, and could move a level in the 6p shell of Bi by half an eV or more, though hardly one in its 6s shell.", "The remaining notes are on the crystal's structure and ground state.", "Without spin–orbit coupling, the gap in r²SCAN+rVV10 of a halide of Tl or Pb is typically about 10% too narrow.", "With spin–orbit coupling a gap in r²SCAN+rVV10 is usually too narrow, so it needn't be nearer the real one than the gap without."], "values": {"host_band_gap_eV": 3.26, "stable_charges": [1, -1, -3], "further_charges_may_be_stable": true, "transition_levels": [{"charges": "+1/-1", "above_valence_band_eV": 2.37, "below_conduction_band_eV": 0.89}, {"charges": "-1/-3", "above_valence_band_eV": 2.69, "below_conduction_band_eV": 0.56}], "formation_energy_with_fermi_level_at_valence_band_top_eV": {"+1": -0.52, "0": 1.89, "-1": 4.22, "-2": 7.11, "-3": 9.61}, "formation_energy_with_fermi_level_in_mid_gap_eV": 1.11, "growth_for_these_energies": {"favours_the_defect": "most", "chemical_potentials_from_elements_at_0_K_eV": {"Bi": 0.0, "Pb": -0.09}, "in_equilibrium_with": ["elemental Bi", "I₂ gas at 1000 K and 1 bar", "solid PbBr₂ from the Materials Project"]}, "capture_of_a_carrier": {"charge_before": -1, "captures": "hole", "zero_phonon_line_eV": 2.33, "relaxation_energy_eV": 0.92, "mean_phonon_energy_meV": 9, "huang_rhys_factor": 100.5, "classical_barrier_to_nonradiative_capture_eV": 0.54, "emission_peak_if_radiative_eV": 1.41, "emission_width_at_300_K_eV": 0.52}}, "structure": {"cell": {"a": 8.664, "b": 4.443, "c": 10.485}, "sites": [["Pb", "4c", 0.1639, 0.25, 0.1546], ["I", "4c", 0.0004, 0.25, 0.6708], ["Br", "4c", 0.3428, 0.25, 0.4464]], "relaxed_in": "r²SCAN+rVV10", "starting_structure": "a calculated one from the Materials Project"}, "ground_state": {"method": "r²SCAN+rVV10", "program": "our DFT code", "energy_above_hull_meV_per_atom": 0, "magnetic_order": "none"}, "notes_on_the_results": {"notes": ["Aligned by the mean electrostatic potential, HSE06's valence-band top lies 0.30 eV below r²SCAN+rVV10's, and its conduction-band bottom 0.11 eV above r²SCAN+rVV10's, whose gap is 2.84 eV with the supercell's settings. These values leave out spin–orbit coupling, which narrows the ground state's gap by 0.75 eV. Unless it is said below, a deep level stays put while those edges move, so its depth changes by that edge's shift.", "The level (+1/−1) takes more than one electron at once, but there the charge 0 lies 0.04 eV higher, so near that a negative U isn't shown. The level (−1/−3) takes more than one electron at once (negative U), and there the charge −2 lies 0.20 eV higher.", "At a charge of +1, it has 4 Br at 2.77 to 3.63 Å and 4 I at 3.04 to 3.77 Å, where Pb had 4 Br at 2.98 to 3.43 Å and 4 I at 3.21 to 3.66 Å. At a charge of −1, it has 3 Br at 2.93 to 3.48 Å, 2 I at 2.94 to 3.26 Å and 1 Pb at 3.09 Å, where Pb had 4 Br at 2.98 to 3.43 Å and 4 I at 3.21 to 3.66 Å (of which 2 I are now 4.02 to 4.54 Å away and 1 Br is now 3.96 Å away), and lies 1.1 Å off the site. At a charge of −3, it has 4 Br at 2.90 to 3.64 Å, 2 Pb at 3.11 Å and 2 I at 3.66 to 3.83 Å, where Pb had 4 Br at 2.98 to 3.43 Å and 4 I at 3.21 to 3.66 Å (of which 2 I are now 3.81 to 3.91 Å away), and lies 0.6 Å off the site, and one Pb atom has moved 1.6 Å towards the defect's site.", "At a charge of −1 the defect can capture a hole from the valence-band top, which frees 2.33 eV. The atoms then move, by 22.4 amu^½ Å in mass-weighted distance, and give 0.92 eV to phonons, so the emission peaks at 1.41 eV. Of that relaxation, 0.20 eV is the correction for the cell's size, mostly for the ions' polarisation beyond it. The motion and its forces are only those within the cell. By the forces that set off that motion, the phonons' mean energy is 9 meV, and so the Huang–Rhys factor is 100. That makes the band 0.22 eV wide at half its height in the cold, and 0.52 eV at 300 K. The two states' parabolas cross 0.54 eV up, which is the classical barrier to capture without light. Any error in HSE06's gap passes into these energies. This capture is at the level (0/−1), 2.33 eV above the valence-band top and 0.93 eV below the conduction-band bottom. That isn't among the levels above, since the state at a charge of 0 misses being stable by 0.04 eV where it comes nearest. In that state, with one unpaired electron and 75% of the atoms' spin on one Bi, it has 4 Br at 2.84 to 3.50 Å and 4 I at 3.11 to 3.66 Å, where Pb had 4 Br at 2.98 to 3.43 Å and 4 I at 3.21 to 3.66 Å. Stiff modes rule the phonons' mean energy, so the Huang–Rhys factor is a lower bound. The hole is taken from its band's edge, though by this method it first traps itself in this crystal, by 0.27 eV, which would lower the zero-phonon line by as much. In our tests in GaN, this method's emission peaks were 0.15 to 0.9 eV too low.", "Br₂ and I₂ are taken as no richer than at 1000 K and 1 bar, and all else is at 0 K. With the Fermi level less than 0.52 eV above the valence-band top, or less than 0.06 eV below the conduction-band bottom, its energy is below zero, so it would form until it had pushed the Fermi level back.", "No charge more positive than +1 was calculated, so this Bi was never pentavalent, and a level may be missing low in the gap. Only the nearest neighbours are listed, so longer bonds may be left out. In such a compound of Pb, HSE06's gap may be too wide as well as too narrow, and the levels' depths err with it. The edges' error also passes into the formation energies of charged states, and of those with a shallow or localised carrier."]}, "run_times": {"this_property": ["Our DFT code, r²SCAN single point, 2 runs (12 atoms): 7 s (45 k-points) and 16 s (108 k-points) on 4 vCPUs (AMD EPYC).", "Our DFT code, r²SCAN single point with band energies, 3 runs (12 atoms): from 15 s (45 k-points, bands at 64 k-points) to 43 s (72 k-points, bands at 4 k-points) on 4 vCPUs, summing to 81 s.", "Our DFT code, r²SCAN single point with band energies (12 atoms, 45 k-points, bands at 27 k-points): 3 s on one H100 GPU.", "Our DFT code, HSE06 single point with band energies (12 atoms, 45 k-points, bands at 7 k-points): 3.0 min on 16 vCPUs (Intel Xeon).", "Our DFT code, r²SCAN DFPT Γ-point phonons, permittivity and Born charges with their ground state (12 atoms, 45 k-points, 84-point k-mesh for the density and further k-points of its own for the field's response): 6 s on one H100 GPU.", "Our DFT code, r²SCAN DFPT Γ-point phonons with their ground state (12 atoms, 96 k-points): 46 s on 16 vCPUs (AMD EPYC).", "pydefect, finite-size charge corrections, 24 runs: 2 to 3 s each on 4 vCPUs, summing to 53 s.", "Its runs, timed or not, include those on the perfect crystal, and any on an element, but not those behind its hull of competing phases."]}}